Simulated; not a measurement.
{"formula": "La5O2NS4", "space_group": "C2/m", "property": "surface energy and band edges", "of": {"face": "(0 1 0)", "termination": "La5O2NS4, with La5O2NS4 at 2.05 Å beneath it as cut"}, "method": {"name": "r²SCAN on a slab, with HSE06 for the band edges that are marked so", "program": "dft", "known_error": "In our tests on ten faces, ionisation energies were on average 0.4 eV off in HSE06 and 0.8 in r²SCAN, and up to 1.1 and 1.7 too low (MgO), and seven faces' affinities 0.3 and 0.4 eV off on average, and up to 0.9 and 1.2; the surface energy is untested."}, "notes": ["The cut breaks 12.3 La–S (2.82 to 3.15 Å), 3.1 La–O (2.37 to 2.45 Å) and 1.5 La–N (2.44 Å) bonds per nm², for the two new faces together.", "The slab is bare and stoichiometric. A learned potential (PET-OMat) chose its cut and starting positions, from which r²SCAN relaxed it, with its middle held. A reconstruction may have been missed.", "The remaining notes are on the crystal's structure and ground state.", "The gap in r²SCAN is typically 20 to 30% too narrow, by our tests."], "caution": "Some of these results are doubtful; see the notes after them.", "structure": {"cell": {"a": 15.785, "b": 4.097, "c": 16.789, "beta": 101.03}, "sites": [["La", "4i", 0.0165, 0, 0.1673], ["La", "4i", 0.0777, 0, 0.5933], ["La", "4i", 0.2666, 0, 0.2064], ["La", "4i", 0.3591, 0, 0.5859], ["La", "4i", 0.3756, 0, 0.9755], ["O", "4i", 0.138, 0, 0.0964], ["O", "4i", 0.4966, 0, 0.0857], ["N", "4i", 0.0728, 0, 0.4504], ["S", "4i", 0.1786, 0, 0.9005], ["S", "4i", 0.2869, 0, 0.4057], ["S", "4i", 0.3426, 0, 0.7567], ["S", "4i", 0.453, 0, 0.2835]], "relaxed_in": "r²SCAN", "starting_structure": "a calculated one from the Materials Project", "slab": {"atoms": 192, "thickness_A": 16.4, "surface_cell": {"a": 15.78, "b": 16.79, "gamma": 101.0}}}, "values": {"surface_energy_J_per_m2": 0.95, "ionisation_energy_eV": 4.04, "electron_affinity_eV": 2.34, "ionisation_energy_hse06_eV": 4.43, "electron_affinity_hse06_eV": 2.15, "gap_at_face_eV": 1.71, "tensile_surface_stress_averaged_over_directions_N_per_m": 0.8, "outer_atoms_move_out_from_slab_middle_A": {"La": {"least": -0.27, "greatest": 0.15}, "N": -0.23, "O": {"least": -0.28, "greatest": 0.8}, "S": {"least": -0.1, "greatest": 0.17}}}, "ground_state": {"method": "r²SCAN", "program": "dft", "energy_above_hull_meV_per_atom": 3, "magnetic_order": "none"}, "notes_on_the_results": {"notes": ["Relaxing moves O atoms by up to 1.6 Å, so the values are of a face that has rearranged, and may no longer end as it was cut."]}, "run_times": {"this_property": ["The learned potential PET-OMat, first guess at the structure, which DFT may not use (24 atoms): 10 s on 4 vCPUs (AMD EPYC).", "The learned potential PET-OMat, screening and relaxations of candidate slabs, 3 runs (at most 128 atoms): from 74 s (1 face) to 11 min (17 faces) on 16 vCPUs (AMD EPYC), summing to 14 min.", "r²SCAN relaxation in a fixed cell, 8 runs (cell with vacuum): from 37 s (48 atoms, 4 k-points, 7 steps) to 4.6 min (192 atoms, 2 k-points, 6 steps) on 16 vCPUs (AMD EPYC), summing to 12 min.", "r²SCAN single point, 13 runs: from 15 s (24 atoms, 48 k-points) to 4.8 min (192 atoms, 4 k-points, cell with vacuum) on 16 vCPUs (AMD EPYC), summing to 18 min.", "r²SCAN single point, 3 runs: from 65 s (24 atoms, 40 k-points) to 69 s (48 atoms, 3 k-points, cell with vacuum) on 4 vCPUs (AMD EPYC), summing to 3.3 min.", "r²SCAN single point with band energies, 4 runs (cell with vacuum): from 1.7 min (72 atoms, 10 k-points, bands at 14 k-points) to 11 min (192 atoms, 4 k-points, bands at 14 k-points) on 16 vCPUs (AMD EPYC), summing to 19 min.", "r²SCAN single point with band energies, 2 runs (24 atoms, bands at 1 k-point): 27 s (15 k-points) and 29 s (24 k-points) on 4 vCPUs (AMD EPYC).", "HSE06 single point with band energies (24 atoms, 24 k-points, bands at 3 k-points): 48 s on 32 vCPUs (AMD EPYC).", "HSE06 single point, 3 runs (48 atoms, cell with vacuum): from 24 min (3 k-points) to 41 min (4 k-points) on 16 vCPUs (AMD EPYC), summing to 92 min.", "HSE06 single point (120 atoms, 1 k-point, cell with vacuum): 52 min on 32 vCPUs (Intel Xeon).", "Together these used 70 vCPU-hours.", "These runs were for 4 cuts of its faces together."]}}